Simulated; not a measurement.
{"formula": "YbVO4", "space_group": "I4_1/amd", "property": "relaxed structure and ground state", "method": {"name": "PBE+U (U = 2.4 eV on V)", "program": "dft", "in_general": "The crystal is relaxed with density functional theory in a plane-wave PAW code, using PBE+U, with spin. That is PBE, a GGA functional, with Dudarev's U of 2.4 eV on V, 2.8 eV on Cr, 3.9 eV on Mn, 3.5 eV on Fe, 3.32 eV on Co, 6.2 eV on Ni, 4.38 eV on Mo and 6.2 eV on W. DFT starts from a learned potential's guess (PET-MAD or PET-OMat) where that lies near the starting structure, and from the starting structure too where the guess goes far. A few collinear magnetic orders are tried wherever a moment survives, and the relaxation keeps the starting symmetry unless such an order, or an order of the orbitals, lowers it. All this is at 0 K, for perfectly ordered crystals, without zero-point energy, spin–orbit coupling or long-range dispersion forces. Each U acts on the metal's d orbitals, made orthogonal to its neighbours' orbitals. The values are those that Wang et al. use (2021, Sci. Rep. 11, 15496), but we refitted V's, Cr's and Fe's to measured enthalpies, since theirs act on other orbitals and are too strong on these. With a U the d electrons can settle in several states. So where a magnetic ion's electrons have a choice of orbitals, or a magnet has little or no gap, the DFT code searches for the lowest state within the cell. Where its orbitals have less symmetry than the crystal, the atoms are free to follow.", "caveats": ["PBE binds trivalent Yb too weakly, by about 1 eV for each Yb atom beyond its usual error, in our tests against measurement. It also puts Yb's filled 4f levels too high, which narrows the gap of a compound of divalent Yb or closes it.", "The reference energies of O₂, F₂, Cl₂ and each metal with a U, and most values of U, were fitted to measured formation enthalpies, which may have included this crystal's."]}, "notes": ["PBE binds trivalent Yb too weakly, by about 1 eV for each Yb atom beyond its usual error, in our tests against measurement. It also puts Yb's filled 4f levels too high, which narrows the gap of a compound of divalent Yb or closes it."], "caution": "Some of these results are doubtful; see the notes after them.", "values": {"volume_Å3_per_atom": 13.4, "density_g_per_cm3": 5.95, "formation_energy_eV_per_atom": -2.869, "band_gap_eV": 0.0, "magnetic_order": "ferromagnetic", "net_spin_moment_μB_per_formula_unit": 1.0, "largest_atomic_spin_moment_μB": 0.82}, "structure": {"origin_choice": 2, "cell": {"a": 7.143, "c": 6.302}, "sites": [["Yb", "4a", 0, 0.75, 0.125], ["V", "4b", 0, 0.25, 0.375], ["O", "16h", 0, 0.0641, 0.2013]], "relaxed_in": "PBE+U (U = 2.4 eV on V)", "starting_structure": "a calculated one from the Materials Project", "before_relaxation": {"space_group": "I4_1/amd", "origin_choice": 2, "cell": {"a": 7.285, "c": 6.414}, "sites": [["Yb", "4a", 0, 0.75, 0.125], ["V", "4b", 0, 0.25, 0.375], ["O", "16h", 0, 0.0632, 0.2066]]}}, "notes_on_the_results": {"notes": ["Relaxed YbVO₄: space group I4_1/amd, 12 atoms in the primitive cell, 13.40 Å³ per atom, 5.95 g/cm³", "Neighbours: Yb has 8 O (4 at 2.29 and 4 at 2.45 Å) [distorted YbO₈ triangular dodecahedron]. V has 4 O at 1.72 Å [VO₄ tetrahedron, angles 101 to 114°]. O has 1 V at 1.72 Å and 2 Yb at 2.29 and 2.45 Å. The shortest Yb–V distance is 3.15 Å, Yb–Yb 3.90 Å and V–V 3.90 Å.", "Formation energy: −2.869 eV per atom, from fcc Yb (space group Fm-3m), V's fitted energy and O₂'s fitted energy.", "Magnetism: ferromagnetic, with a net moment of 1.00 μB per formula unit (μ₀M = 0.145 T). The moments within atomic spheres, whose radii are about 0.4 of each atom's shortest bond and so grow with it, are Yb 0.82, O 0.04 μB.", "This is the lowest state found from 20 collinear starts. On one structure close to the final one, rougher runs with fewer k-points give the states these energies in meV per Yb, by the share of Yb–Yb pairs that are opposed: parallel, 0; 1/4 at 3.90 Å and 3/4 at 5.92 Å, +14.9; half at 3.90 Å and half at 5.92 Å, +15.4; all at 3.90 Å and all at 5.92 Å, +21. With each relaxed and with the full k-points, the best other state (1/4 at 3.90 Å and 1/4 at 5.92 Å) lies 8.2 meV per Yb higher. The list leaves out further states, from +22 up.", "The starting symmetry leaves electrons in a partly filled degenerate level, so strains that split it were tried too, and led to this state.", "Spin–orbit coupling, which is left out here, splits an f shell's levels by itself, so the real crystal may have no such gain and no such distortion.", "Occupations of the d shells' natural orbitals, out of 1 for each spin, with U = 2.4 eV on V: V, 0.36 × 2, 0.34, 0.30, 0.29 in both spins.", "Band gap (PBE+U): none, so it is a metal. The density of states at the Fermi level, averaged over about 0.1 eV, is 1.77 per eV per atom. Its spin polarisation is 100%, in favour of the minority spin. It is a half-metal: the majority spin has a gap of 3.11 eV, with the Fermi level 0.39 eV above the gap's lower edge."]}, "run_times": {"this_calculation": ["PBE+U single point, 20 runs: from 7 s (12 atoms, 5×5×5 k-mesh, light settings) to 2.5 min (12 atoms, 5×5×5 k-mesh, spin-polarised, light settings) on 4 vCPUs, summing to 16 min.", "PBE+U single point, 8 runs (spin-polarised): from 12 s (24 atoms, 64 k-points, light settings) to 2.3 min (48 atoms, 144 k-points) on 16 vCPUs, summing to 6.7 min.", "PBE+U single point, 3 runs (24 atoms, 288 k-points, spin-polarised): 7.7 to 14 min each on 32 vCPUs (AMD EPYC), summing to 33 min.", "PBE+U relaxation, 10 runs (spin-polarised): from 27 s (12 atoms, 576 k-points, 4 steps) to 23 min (24 atoms, 128 k-points, 7 steps) on 16 vCPUs, summing to 90 min.", "PBE+U relaxation (24 atoms, 288 k-points, spin-polarised, 9 steps): 22 min on 32 vCPUs (AMD EPYC).", "PBE+U relaxation, with its SCF unconverged, 3 runs (24 atoms, spin-polarised): from 80 s (128 k-points) to 3.0 min (288 k-points) on 16 vCPUs (AMD EPYC), summing to 5.9 min.", "PBE+U single point, with its SCF unconverged, 3 runs (24 atoms, 288 k-points, spin-polarised): 2.9 to 6.4 min each on 16 vCPUs, summing to 14 min.", "PBE+U single point with band energies, 2 runs (12 atoms, 576 k-points, spin-polarised): 94 s (bands at 228 k-points) and 1.9 min (bands at 11 k-points) on 16 vCPUs (AMD EPYC).", "Together these used 62 vCPU-hours."]}}